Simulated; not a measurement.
{"formula": "Rb3BAs2", "space_group": "C2/c", "property": "band gap under pressure", "method": {"name": "r²SCAN+rVV10, from cells of slightly less and more volume with the shape and atoms relaxed, at 0 K", "program": "dft", "known_error": "In our tests of r²SCAN on nine mostly stiff crystals without moments, the gap's dE/d ln V was on average 1.0 eV from the measured one and its dE/dP 7 meV per GPa, though a soft crystal's error per GPa can be many times that."}, "notes": ["The remaining notes are on the crystal's structure and ground state.", "The gap in r²SCAN+rVV10 is typically 20 to 30% too narrow, by our tests."], "caution": "Some of these results are doubtful; see the notes after them.", "values": {"gap_slope_with_pressure_meV_per_GPa": 164, "gap_slope_with_log_volume_eV": -2.98, "least_direct_gap_slope_with_log_volume_eV": -0.19, "hydrostatic_bulk_modulus_GPa": 18.2}, "structure": {"cell": {"a": 9.693, "b": 9.356, "c": 9.621, "beta": 111.25}, "sites": [["Rb", "4e", 0, 0.1502, 0.25], ["Rb", "8f", 0.2058, 0.447, 0.9833], ["B", "4e", 0, 0.7833, 0.25], ["As", "8f", 0.126, 0.2201, 0.6421]], "relaxed_in": "r²SCAN+rVV10", "starting_structure": "a calculated one from the Materials Project"}, "ground_state": {"method": "r²SCAN+rVV10", "program": "dft", "energy_above_hull_meV_per_atom": 0, "band_gap_eV": 1.81, "magnetic_order": "none"}, "notes_on_the_results": {"notes": ["With 2% less and more volume (steps of 0.02 in ln V), and the shape and atoms relaxed, the pressure changes by +0.38 and −0.35 GPa, which is a bulk modulus of 18.2 GPa. Each 1% of volume changes a by 0.33%, b by 0.39% and c by 0.25%, and the angles too.", "The r²SCAN+rVV10 gap changes by +60 meV when squeezed and by −59 meV when stretched, so dE/d ln V is −2.98 eV and dE/dP is 163.8 meV per GPa.", "The least direct gap changes by +4 meV when squeezed and by −4 meV when stretched, so its dE/d ln V is −0.19 eV and its dE/dP is 10.7 meV per GPa.", "A slope of under 1 eV in the volume is within the method's error, so even its sign is unsure."]}, "run_times": {"this_property": ["r²SCAN+rVV10 relaxation in a fixed cell, 7 runs (12 atoms, 96 k-points): from 9 s (1 step) to 18 s (3 steps) on 16 vCPUs (AMD EPYC), summing to 94 s.", "r²SCAN+rVV10 single point with band energies, 3 runs (12 atoms, 30 k-points): from 6 s (bands at 35 k-points) to 11 s (bands at 51 k-points) on 16 vCPUs (AMD EPYC), summing to 26 s.", "Together these used 32 vCPU-minutes."]}}